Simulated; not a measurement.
{"formula": "LiBr", "space_group": "Fm-3m", "property": "the gap and the moments in a hybrid functional", "method": {"name": "a hybrid functional, starting from the crystal as relaxed in r²SCAN", "program": "dft", "settings": {"hybrid": "r2SCAN0"}, "run_in": "r²SCAN0", "as_run": ["The DFT code calculated the crystal as relaxed in r²SCAN, with no atom moved, in r²SCAN0, which has 25% exact exchange at every range, with the rest of exchange and correlation from r²SCAN."], "in_general": "Bands and any moments are made self-consistent in the hybrid from the ground state's magnetic order, with atoms held and without spin–orbit coupling. The less a crystal screens, the more exact exchange it needs. In our tests against 125 nonmagnetic solids' measured gaps, HSE06 was mostly nearer where PBE0 gave under 5 eV, which averaged 0.5 too wide. PBE0 was nearer above. Beyond 6.5 eV both fell short. The DFT code gives the levels and the moments, and our own scripts find the band edges among them."}, "notes": ["The DFT code calculated the crystal as relaxed in r²SCAN, with no atom moved, in r²SCAN0, which has 25% exact exchange at every range, with the rest of exchange and correlation from r²SCAN."], "values": {"band_gap_by_r²SCAN0_in_eV": 7.43}, "structure": {"cell": {"a": 5.481}, "sites": [["Li", "4a", 0, 0, 0], ["Br", "4b", 0.5, 0.5, 0.5]], "relaxed_in": "r²SCAN", "starting_structure": "a measured one from the Crystallography Open Database"}, "notes_on_the_results": {"notes": ["Band gap (r²SCAN0): 7.43 eV, direct, at Γ. The valence bands are as high at a point near k = (0.13, 0.13, 0), to within 0.01 eV. r²SCAN's own gap is 5.87 eV, and direct. Here k is in the reciprocal axes of the conventional cell."]}, "run_times": {"this_calculation": ["r²SCAN0 single point with band energies (2 atoms, 5×5×5 k-mesh, bands at 2 k-points): 2 s on 16 vCPUs (AMD EPYC)."]}}